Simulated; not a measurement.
{"material": "ZrO2 with Sn on 18.8% of the cation sites, stress-free", "series": ["ZrO2 with 6 X on cation sites, in a cell of 32 formula units, stress-free: the element X changes", "Fluorite oxides with 6 Sn on cation sites, in a cell of 32 formula units, stress-free: the host changes", "ZrO2 with n Sn on cation sites, in a cell of 32 formula units, stress-free: the number n changes"], "method": "Plane-wave PAW DFT in our DFT code, with static nuclei, in a neutral periodic cell of 32 formula units, Zr26Sn6O64. Structures were searched with the learned potential PET-MAD, which also proposed the steps, and relaxed on r²SCAN+rVV10's forces at the k-point (¼, ¼, ¼). Values in r²SCAN, PBEsol and LDA are each relaxed again in that functional, on its own lattice, and HSE06's are single points on the r²SCAN+rVV10 structures. Energies, gaps and charges are taken on four k-points that include Γ, after a search for lower electronic states, which also tries spin in the main method, and in the others if the gap is narrow. A gap is between the last filled and the first empty level there, a defect's included. The smooth cutoff is centred at 570 eV, or 510 eV in HSE06. The cell's edges are free and its angles held, but for the monoclinic phase's own. The polar phase's long axis is a, its polar and spacer layers alternate along b, and its polar axis is c. Space groups are those of the pure oxides. Each phase was tested for a plateau by relaxing its atoms further, towards 0.001 eV/Å, and then its cell if they moved, and any fall of over 0.5 meV per formula unit was kept. The cations are in one fixed quasi-random arrangement. Coordinations are Hoppe's effective ones, with their weighted bond lengths. The search for the tetragonal phase leans against forms in which Hf and Zr lose their eighth bond, and of two searches for a sevenfold phase, one that keeps it whole is preferred to one that half collapses. Two cells' levels are lined up by the mean electrostatic potential at their O atoms. There is no vibrational, surface or interface energy.", "known_errors": ["The checks against measurements give mean differences, for r²SCAN+rVV10 unless another method is named. Our marks were set beforehand. A value's is in brackets, and changes between compositions or stresses have to be within 50% of their size, with 80% going the right way.", "The polar phase's lattice constants, against measured ones of HfO2 with Ce, Y or Zr and of ZrO2: 0.6% off on 16 values (mark 1%). This met our marks.", "The HSE06 gap, against a film of Hf0.5Zr0.5O2: 6% too high on 1 value (mark 10%). This met our marks.", "The tetragonal phase's energy over the monoclinic's at 0 K, against the heats of that change in hot HfO2 and ZrO2: 28% too high on 2 values (mark 30%); the change is 98% off. This missed our marks.", "Whether the dopants with which one lab found a high remanent polarisation (Y, La, Sr, Ba, Nd, Sm and Er) favour polar over monoclinic HfO2, at 6.25%, more than those with a low one (Al, Ga, In, Mg, Co and Ni): 42 of 42 pairs go the right way. This met our marks. The order within either group wasn't tested.", "Which way HfO2's phases move with more Y, Sr, Ba, Mg or Ce, against experiment: 5 of 6 go the right way. This met our marks. The wrong one is Mg's.", "Other dopants weren't checked, nor the effects of vacancies or strain.", "VASP's r²SCAN+rVV10 differs by 6% on 23 energies (of 36 meV per formula unit on average).", "In undoped crystals, on 33 energies (of 47 meV per formula unit on average), the differences from the RPA are 6% for r²SCAN+rVV10, 33% for r²SCAN, 13% for PBEsol, 35% for LDA and 50% for HSE06.", "A doped cell's stress-free phases are searched twice, the second time harder. So a lower form may remain.", "Another quasi-random arrangement of the dopants changed 84 energies between phases by 24% on average, and 28 meV per formula unit at most."], "doubts": ["Some of these results are doubtful; see the notes after them."], "energy_over_the_polar_phase_meV_per_formula_unit": {"monoclinic (P2₁/c)": {"r²SCAN+rVV10": -22.1, "r²SCAN": -36.8, "PBEsol": -36.7, "LDA": -24.5, "HSE06": -51.6, "methods_agree_on_the_sign": "yes"}, "antipolar orthorhombic (Pbca)": {"r²SCAN+rVV10": -7.2, "r²SCAN": 2.7, "PBEsol": -5.2, "LDA": -10.2, "HSE06": 8.9, "methods_agree_on_the_sign": "no"}, "tetragonal (P4₂/nmc)": {"r²SCAN+rVV10": 20.4, "r²SCAN": 21.8, "PBEsol": 20.1, "LDA": 11.2, "HSE06": 20.7, "methods_agree_on_the_sign": "yes"}, "non-polar orthorhombic (Pbcn)": {"r²SCAN+rVV10": 31.8, "r²SCAN": 0.6, "PBEsol": 35.7, "HSE06": -28.5, "methods_agree_on_the_sign": "no among these, but there is no value in LDA"}}, "lowest_of_these": {"r²SCAN+rVV10": "monoclinic", "r²SCAN": "monoclinic", "PBEsol": "monoclinic", "LDA": "monoclinic", "HSE06": "monoclinic"}, "r²SCAN+rVV10_over_the_polar_phase_in_two_other_quasi_random_arrangements_searched_once_meV_per_formula_unit": [{"monoclinic": -24.2, "antipolar": -7.5, "tetragonal": 15.1, "Pbcn": 34.3}, {"monoclinic": -17.1, "antipolar": -5.0, "tetragonal": 16.3, "Pbcn": 33.0}], "changes": {"from": "ZrO2, stress-free", "the monoclinic (P2₁/c) phase's energy over the polar phase's, in meV per formula unit": {"r²SCAN+rVV10": 12.1, "r²SCAN": 13.6, "PBEsol": 16.0, "LDA": 15.0, "HSE06": 11.1, "methods_agree_on_the_sign": "yes"}, "the antipolar orthorhombic (Pbca) phase's energy over the polar phase's, in meV per formula unit": {"r²SCAN+rVV10": 6.6, "r²SCAN": 12.7, "PBEsol": 6.0, "LDA": 3.0, "HSE06": 16.3, "methods_agree_on_the_sign": "yes"}, "the tetragonal (P4₂/nmc) phase's energy over the polar phase's, in meV per formula unit": {"r²SCAN+rVV10": -6.4, "r²SCAN": -8.6, "PBEsol": -5.9, "LDA": 1.1, "HSE06": -11.0, "methods_agree_on_the_sign": "too close to tell"}, "the polar phase's gap, in eV": {"r²SCAN+rVV10": -0.32, "r²SCAN": -0.26, "PBEsol": -0.51, "LDA": -0.5, "HSE06": -0.38, "methods_agree_on_the_sign": "yes"}, "the polar phase's last filled and first empty levels, in eV": {"HSE06": [0.0, -0.38]}}, "phases": {"polar orthorhombic (Pca2₁)": {"search": "PET-MAD relaxed 51 starts, of which 51 kept this phase, and r²SCAN+rVV10 refined 2.", "r²SCAN+rVV10": {"a_b_c_A": [5.304, 5.045, 5.091], "volume_per_cation_site_A3": 34.06, "by_element": {"Sn": {"coordination": 6.1, "bond_A": 2.097, "bader_charge_e": 2.59}, "Zr": {"coordination": 6.6, "bond_A": 2.142, "bader_charge_e": 2.69}, "O": {"coordination": 3.3, "bond_A": 2.133, "bader_charge_e": -1.34}}, "mean_anion_shifts_from_fluorite_A": {"tetragonal_along_a": 0.38, "polar_along_c": 0.246, "antipolar_along_c": 0.277}, "rms_shift_from_the_pure_phase_A": 0.09}, "r²SCAN": {"a_b_c_A": [5.346, 5.055, 5.11]}, "PBEsol": {"a_b_c_A": [5.29, 5.042, 5.083]}, "LDA": {"a_b_c_A": [5.228, 5.008, 5.038]}, "gap_eV": {"r²SCAN+rVV10": 4.08, "r²SCAN": 4.14, "PBEsol": 3.36, "LDA": 3.4, "HSE06": 5.14}}, "monoclinic (P2₁/c)": {"search": "PET-MAD relaxed 51 starts, of which 51 kept this phase, and r²SCAN+rVV10 refined 2.", "r²SCAN+rVV10": {"a_b_c_A": [5.374, 5.145, 5.151], "angles_deg": [90.0, 90.0, 98.2], "volume_per_cation_site_A3": 35.24, "by_element": {"Sn": {"coordination": 6.0, "bond_A": 2.087, "bader_charge_e": 2.6}, "Zr": {"coordination": 6.5, "bond_A": 2.135, "bader_charge_e": 2.69}, "O": {"coordination": 3.3, "bond_A": 2.129, "bader_charge_e": -1.34}}}, "r²SCAN": {"a_b_c_A": [5.397, 5.159, 5.153], "angles_deg": [90.0, 90.0, 98.1]}, "PBEsol": {"a_b_c_A": [5.341, 5.135, 5.172], "angles_deg": [90.0, 90.0, 98.8]}, "LDA": {"a_b_c_A": [5.271, 5.089, 5.152], "angles_deg": [90.0, 90.0, 98.9]}, "gap_eV": {"r²SCAN+rVV10": 3.97, "r²SCAN": 3.98, "PBEsol": 3.2, "LDA": 3.25, "HSE06": 5.01}, "last_filled_and_first_empty_levels'_shifts_from_the_polar_phase_eV": {"HSE06": [0.05, -0.09]}}, "antipolar orthorhombic (Pbca)": {"search": "PET-MAD relaxed 51 starts, of which 51 kept this phase, and r²SCAN+rVV10 refined 2.", "r²SCAN+rVV10": {"a_b_c_A": [5.245, 5.026, 5.078], "volume_per_cation_site_A3": 33.46, "by_element": {"Sn": {"coordination": 6.8, "bond_A": 2.132, "bader_charge_e": 2.6}, "Zr": {"coordination": 6.8, "bond_A": 2.149, "bader_charge_e": 2.69}, "O": {"coordination": 3.5, "bond_A": 2.144, "bader_charge_e": -1.34}}}, "r²SCAN": {"a_b_c_A": [5.254, 5.039, 5.092]}, "PBEsol": {"a_b_c_A": [5.24, 5.022, 5.072]}, "LDA": {"a_b_c_A": [5.202, 4.986, 5.031]}, "gap_eV": {"r²SCAN+rVV10": 3.96, "r²SCAN": 3.91, "PBEsol": 3.27, "LDA": 3.38, "HSE06": 5.01}, "last_filled_and_first_empty_levels'_shifts_from_the_polar_phase_eV": {"HSE06": [-0.1, -0.23]}}, "tetragonal (P4₂/nmc)": {"search": "PET-MAD relaxed 51 starts, of which 50 kept this phase, and r²SCAN+rVV10 refined 3.", "r²SCAN+rVV10": {"a_b_c_A": [5.256, 5.086, 5.088], "volume_per_cation_site_A3": 34.01, "by_element": {"Sn": {"coordination": 5.5, "bond_A": 2.055, "bader_charge_e": 2.59}, "Zr": {"coordination": 6.4, "bond_A": 2.142, "bader_charge_e": 2.7}, "O": {"coordination": 3.1, "bond_A": 2.126, "bader_charge_e": -1.34}}, "rms_shift_from_the_pure_phase_A": 0.19, "share_of_Hf_and_Zr_with_eight_bonds_of_those_that_vacancies_allow": 0.92}, "r²SCAN": {"a_b_c_A": [5.288, 5.098, 5.1]}, "PBEsol": {"a_b_c_A": [5.237, 5.079, 5.081]}, "LDA": {"a_b_c_A": [5.163, 5.04, 5.039]}, "gap_eV": {"r²SCAN+rVV10": 4.3, "r²SCAN": 4.28, "PBEsol": 3.59, "LDA": 3.61, "HSE06": 5.37}, "last_filled_and_first_empty_levels'_shifts_from_the_polar_phase_eV": {"HSE06": [-0.13, 0.1]}}, "non-polar orthorhombic (Pbcn)": {"search": "PET-MAD relaxed 51 starts, of which 51 kept this phase, and r²SCAN+rVV10 refined 2.", "r²SCAN+rVV10": {"a_b_c_A": [5.657, 4.973, 5.196], "volume_per_cation_site_A3": 36.54, "by_element": {"Sn": {"coordination": 5.9, "bond_A": 2.068, "bader_charge_e": 2.61}, "Zr": {"coordination": 5.8, "bond_A": 2.095, "bader_charge_e": 2.7}, "O": {"coordination": 2.9, "bond_A": 2.089, "bader_charge_e": -1.34}}}, "r²SCAN": {"a_b_c_A": [5.714, 4.959, 5.225]}, "PBEsol": {"a_b_c_A": [5.669, 4.963, 5.194]}, "gap_eV": {"r²SCAN+rVV10": 4.5, "r²SCAN": 4.47, "PBEsol": 3.81, "HSE06": 5.6}, "last_filled_and_first_empty_levels'_shifts_from_the_polar_phase_eV": {"HSE06": [-0.31, 0.15]}}}, "r²SCAN+rVV10_structure_of_the_polar_phase": {"cell_A": [[10.608, 0.0, 0.0], [0.0, 10.091, 0.0], [0.0, 0.0, 10.182]], "fractional_positions": {"Sn": "0.0227 0.0063 0.0047; 0.2258 0.5052 0.2575; 0.4790 0.2513 0.2602; 0.5232 0.5054 0.5093; 0.4820 0.7435 0.7506; 0.7275 0.5014 0.2567", "Zr": "0.0151 0.0074 0.4971; 0.9859 0.2421 0.2488; 0.9833 0.2396 0.7498; 0.0174 0.5103 0.9977; 0.0096 0.5060 0.5011; 0.9850 0.7417 0.2476; 0.9863 0.7444 0.7480; 0.2388 0.0095 0.2500; 0.2353 0.0063 0.7508; 0.2675 0.2464 0.0006; 0.2623 0.2424 0.5043; 0.2336 0.5082 0.7465; 0.2690 0.7406 0.9974; 0.2632 0.7411 0.4953; 0.5160 0.0111 0.0004; 0.5138 0.0064 0.4977; 0.4836 0.2401 0.7496; 0.5183 0.5087 0.9955; 0.4848 0.7413 0.2461; 0.7352 0.0084 0.2438; 0.7346 0.0065 0.7505; 0.7652 0.2443 0.9975; 0.7659 0.2367 0.4985; 0.7393 0.5087 0.7492; 0.7676 0.7442 0.9993; 0.7632 0.7445 0.4979", "O": "0.1412 0.1418 0.1254; 0.1140 0.1444 0.3758; 0.1351 0.1426 0.6270; 0.1106 0.1410 0.8770; 0.0698 0.4074 0.1768; 0.1800 0.4080 0.4318; 0.0662 0.4082 0.6776; 0.1859 0.4104 0.9254; 0.1461 0.6403 0.1266; 0.1064 0.6400 0.3760; 0.1361 0.6429 0.6236; 0.1158 0.6452 0.8744; 0.0698 0.9080 0.1779; 0.1821 0.9086 0.4240; 0.0698 0.9080 0.6736; 0.1824 0.9079 0.9271; 0.3938 0.1183 0.1292; 0.3640 0.1132 0.3772; 0.3846 0.1041 0.6262; 0.3614 0.1092 0.8774; 0.3192 0.3500 0.1800; 0.4309 0.3479 0.4347; 0.3163 0.3405 0.6799; 0.4344 0.3424 0.9276; 0.3987 0.6182 0.1120; 0.3519 0.6138 0.3596; 0.3906 0.6078 0.6142; 0.3672 0.6083 0.8653; 0.3214 0.8499 0.1695; 0.4293 0.8433 0.4228; 0.3173 0.8383 0.6761; 0.4319 0.8471 0.9209; 0.6455 0.1375 0.1180; 0.6109 0.1452 0.3680; 0.6350 0.1393 0.6217; 0.6112 0.1440 0.8723; 0.5702 0.4034 0.1764; 0.6815 0.4053 0.4317; 0.5682 0.4071 0.6827; 0.6861 0.4125 0.9253; 0.6467 0.6350 0.1254; 0.6065 0.6379 0.3755; 0.6397 0.6385 0.6225; 0.6140 0.6486 0.8710; 0.5701 0.9052 0.1728; 0.6804 0.9094 0.4234; 0.5688 0.9029 0.6729; 0.6826 0.9104 0.9268; 0.8931 0.1089 0.1177; 0.8641 0.1048 0.3707; 0.8859 0.1053 0.6214; 0.8578 0.1149 0.8689; 0.8205 0.3447 0.1787; 0.9313 0.3393 0.4267; 0.8182 0.3418 0.6736; 0.9342 0.3458 0.9251; 0.8972 0.6150 0.1179; 0.8564 0.6051 0.3683; 0.8867 0.6093 0.6225; 0.8659 0.6123 0.8720; 0.8196 0.8433 0.1759; 0.9318 0.8391 0.4278; 0.8182 0.8418 0.6751; 0.9322 0.8501 0.9241"}}, "notes_on_the_results": {"doubts": ["In LDA, the Pbcn phase relaxed to a structure nearer to the tetragonal phase. It ended 0.15 Å rms from the pure tetragonal phase, with 0 atoms over 0.7 Å from its sites, and 6% of the way to the antipolar phase."]}, "run_times": ["one phase's search with PET-MAD, and its r²SCAN+rVV10 relaxations in our DFT code, 20 runs (96 atoms): 108 to 426 s each on 8 vCPUs (AMD EPYC, Intel Xeon).", "tighter r²SCAN+rVV10 relaxations of the phases in our DFT code, 15 runs (96 atoms): 47 to 272 s each on 8 vCPUs (AMD EPYC, Intel Xeon).", "r²SCAN+rVV10 single points in our DFT code, with a search for lower electronic states and Bader charges (96 atoms): 618 s on 16 vCPUs (AMD EPYC).", "the phases, bands and saddle relaxed again in r²SCAN, in our DFT code, with steps from PET-MAD (96 atoms): 1,590 s on 8 vCPUs (AMD EPYC).", "tighter r²SCAN relaxations of the phases in our DFT code (96 atoms): 469 s on 8 vCPUs (AMD EPYC).", "r²SCAN single points in our DFT code, with a search for lower electronic states (96 atoms): 682 s on 16 vCPUs (AMD EPYC 9755).", "the phases, bands and saddle relaxed again in PBEsol, in our DFT code, with steps from PET-MAD (96 atoms): 2,856 s on 8 vCPUs (Intel Xeon).", "tighter PBEsol relaxations of the phases in our DFT code (96 atoms): 256 s on 8 vCPUs (Intel Xeon).", "PBEsol single points in our DFT code, with a search for lower electronic states (96 atoms): 116 s on 16 vCPUs (AMD EPYC).", "the phases, bands and saddle relaxed again in LDA, in our DFT code, with steps from PET-MAD (96 atoms): 2,863 s on 8 vCPUs (Intel Xeon).", "tighter LDA relaxations of the phases in our DFT code (96 atoms): 316 s on 8 vCPUs (Intel Xeon).", "LDA single points in our DFT code, with a search for lower electronic states (96 atoms): 108 s on 16 vCPUs (Intel Xeon).", "HSE06 single points in our DFT code, with a search for lower electronic states (96 atoms): 3,457 s on 16 vCPUs (Intel Xeon).", "r²SCAN+rVV10 single points in our DFT code, with a search for lower electronic states, 2 runs (96 atoms): 145 to 260 s each on 16 vCPUs (Intel Xeon 6975P-C, Intel Xeon Platinum 8488C).", "HSE06 single points in our DFT code, with a search for lower electronic states (96 atoms): 75 s on one H100."]}